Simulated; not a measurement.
{"series": "Ions by the loss of Cl from SnCl2X, in the gas", "what_changes": "the ligand X", "about": "These values are gathered from the members' own records, and the series may have further members that aren't given here. A pair of members is compared in the methods that have both. The methods disagree on it if two put it in opposite orders, each by more than any stated margin, and it's otherwise too close to tell if one is within that margin. Signs are counted likewise. A percentage is null where the mean size is within the margin. Agreement between methods doesn't show that they're right.", "quantities": [{"quantity": "the threshold at 0 K of dissociative attachment, with the electron on what is lost, in eV", "methods_and_checks": ["A threshold is the least energy that an electron has to bring for the parts at rest, with no barrier or resonance calculated, and a negative one means that the step gives out energy. Single points in PySCF, in a triple-zeta basis with diffuse functions (quadruple zeta for CCSD(T)), on ωB97X-D3(BJ) structures, with a shared spin–orbit shift and, unless the value is vertical, zero-point energy. A member may never have been made. Each ion has the lowest form that any start reached. Other isomers weren't searched for, and may lie lower. Thresholds of attachment aren't checked against measurements."], "members": [{"member": "e⁻ + SnHCl2 → SnHCl + Cl⁻ (X = H)", "ωB97M-V": -1.13, "PBE0-D3(BJ)": -1.0, "r²SCAN-D4": -0.93, "B2GP-PLYP-D3(BJ)": -1.13, "CCSD(T)": -1.15}, {"member": "e⁻ + SnMeCl2 → SnMeCl + Cl⁻ (X = Me)", "ωB97M-V": -1.07, "PBE0-D3(BJ)": -0.93, "r²SCAN-D4": -0.86, "B2GP-PLYP-D3(BJ)": -1.07, "CCSD(T)": -1.08}, {"member": "e⁻ + SnEtCl2 → SnEtCl + Cl⁻ (X = Et)", "ωB97M-V": -0.96, "PBE0-D3(BJ)": -0.81, "r²SCAN-D4": -0.73, "B2GP-PLYP-D3(BJ)": -0.95, "CCSD(T)": -0.97}, {"member": "e⁻ + Sn(nBu)Cl2 → Sn(nBu)Cl + Cl⁻ (X = nBu, butyl)", "ωB97M-V": -1.03, "PBE0-D3(BJ)": -0.89, "r²SCAN-D4": -0.83, "B2GP-PLYP-D3(BJ)": -1.03, "CCSD(T)": -1.03}, {"member": "e⁻ + SnFCl2 → SnFCl + Cl⁻ (X = F)", "ωB97M-V": -1.87, "PBE0-D3(BJ)": -1.72, "r²SCAN-D4": -1.66, "B2GP-PLYP-D3(BJ)": -1.89, "CCSD(T)": -1.88}, {"member": "e⁻ + SnCl3 → SnCl2 + Cl⁻ (X = Cl)", "ωB97M-V": -1.74, "PBE0-D3(BJ)": -1.61, "r²SCAN-D4": -1.56, "B2GP-PLYP-D3(BJ)": -1.77, "CCSD(T)": -1.76}, {"member": "e⁻ + SnCl2Br → SnClBr + Cl⁻ (X = Br)", "ωB97M-V": -1.68, "PBE0-D3(BJ)": -1.56, "r²SCAN-D4": -1.51, "B2GP-PLYP-D3(BJ)": -1.72, "CCSD(T)": -1.7}, {"member": "e⁻ + SnCl2I → SnClI + Cl⁻ (X = I)", "ωB97M-V": -1.57, "PBE0-D3(BJ)": -1.46, "r²SCAN-D4": -1.41, "B2GP-PLYP-D3(BJ)": -1.61, "CCSD(T)": -1.59}, {"member": "e⁻ + SnCl2(NH2) → SnCl(NH2) + Cl⁻ (X = NH2, amido)", "ωB97M-V": -1.66, "PBE0-D3(BJ)": -1.49, "r²SCAN-D4": -1.44, "B2GP-PLYP-D3(BJ)": -1.68, "CCSD(T)": -1.67}, {"member": "e⁻ + SnCl2(NMe2) → SnCl(NMe2) + Cl⁻ (X = NMe2, dimethylamido)", "ωB97M-V": -1.37, "PBE0-D3(BJ)": -1.22, "r²SCAN-D4": -1.14, "B2GP-PLYP-D3(BJ)": -1.41, "CCSD(T)": -1.46}, {"member": "e⁻ + SnCl2(NEtMe) → SnCl(NEtMe) + Cl⁻ (X = NEtMe, ethylmethylamido)", "ωB97M-V": -1.33, "PBE0-D3(BJ)": -1.2, "r²SCAN-D4": -1.11, "B2GP-PLYP-D3(BJ)": -1.38, "CCSD(T)": -1.42}, {"member": "e⁻ + SnCl2(NEt2) → SnCl(NEt2) + Cl⁻ (X = NEt2, diethylamido)", "ωB97M-V": -1.31, "PBE0-D3(BJ)": -1.17, "r²SCAN-D4": -1.1, "B2GP-PLYP-D3(BJ)": -1.38}, {"member": "e⁻ + SnCl2(OH) → SnCl(OH) + Cl⁻ (X = OH, hydroxo)", "ωB97M-V": -1.82, "PBE0-D3(BJ)": -1.67, "r²SCAN-D4": -1.61, "B2GP-PLYP-D3(BJ)": -1.84, "CCSD(T)": -1.83}, {"member": "e⁻ + SnCl2(OMe) → SnCl(OMe) + Cl⁻ (X = OMe, methoxo)", "ωB97M-V": -1.8, "PBE0-D3(BJ)": -1.65, "r²SCAN-D4": -1.58, "B2GP-PLYP-D3(BJ)": -1.83, "CCSD(T)": -1.81}, {"member": "e⁻ + SnCl2(OEt) → SnCl(OEt) + Cl⁻ (X = OEt, ethoxo)", "ωB97M-V": -1.78, "PBE0-D3(BJ)": -1.63, "r²SCAN-D4": -1.56, "B2GP-PLYP-D3(BJ)": -1.81, "CCSD(T)": -1.8}, {"member": "e⁻ + SnCl2(OiPr) → SnCl(OiPr) + Cl⁻ (X = OiPr, isopropoxo)", "ωB97M-V": -1.77, "PBE0-D3(BJ)": -1.62, "r²SCAN-D4": -1.55, "B2GP-PLYP-D3(BJ)": -1.8, "CCSD(T)": -1.79}, {"member": "e⁻ + SnCl2(OtBu) → SnCl(OtBu) + Cl⁻ (X = OtBu, tert-butoxo)", "ωB97M-V": -1.73, "PBE0-D3(BJ)": -1.58, "r²SCAN-D4": -1.51, "B2GP-PLYP-D3(BJ)": -1.77}], "agreement": {"margin": 0.05, "all methods": {"on_each_member's_sign": {"agree": 17, "disagree": 0}, "on_each_pair's_order": {"agree": 112, "disagree": 0, "too_close_to_tell": 24}}, "PBE0-D3(BJ) against ωB97M-V": {"on_each_member's_sign": {"agree": 17, "disagree": 0}, "on_each_pair's_order": {"agree": 115, "disagree": 0, "too_close_to_tell": 21}, "mean_difference": 0.142, "mean_absolute_difference_as_percent_of_the_mean_size": 9.4, "mean_absolute_difference_in_changes_between_members_as_percent_of_their_mean_size": 4.3}, "r²SCAN-D4 against ωB97M-V": {"on_each_member's_sign": {"agree": 17, "disagree": 0}, "on_each_pair's_order": {"agree": 112, "disagree": 0, "too_close_to_tell": 24}, "mean_difference": 0.208, "mean_absolute_difference_as_percent_of_the_mean_size": 13.8, "mean_absolute_difference_in_changes_between_members_as_percent_of_their_mean_size": 6.0}, "B2GP-PLYP-D3(BJ) against ωB97M-V": {"on_each_member's_sign": {"agree": 17, "disagree": 0}, "on_each_pair's_order": {"agree": 117, "disagree": 0, "too_close_to_tell": 19}, "mean_difference": -0.0265, "mean_absolute_difference_as_percent_of_the_mean_size": 1.8, "mean_absolute_difference_in_changes_between_members_as_percent_of_their_mean_size": 6.5}, "CCSD(T) against ωB97M-V": {"on_each_member's_sign": {"agree": 15, "disagree": 0}, "on_each_pair's_order": {"agree": 92, "disagree": 0, "too_close_to_tell": 13}, "mean_difference": -0.024, "mean_absolute_difference_as_percent_of_the_mean_size": 1.6, "mean_absolute_difference_in_changes_between_members_as_percent_of_their_mean_size": 6.5}}}, {"quantity": "the threshold at 0 K of dissociative ionisation, in eV", "methods_and_checks": ["A threshold is the least energy that an electron has to bring for the parts at rest, with no barrier or resonance calculated, and a negative one means that the step gives out energy. Single points in PySCF, in a triple-zeta basis with diffuse functions (quadruple zeta for CCSD(T)), on ωB97X-D3(BJ) structures, with a shared spin–orbit shift and, unless the value is vertical, zero-point energy. A member may never have been made. Each ion has the lowest form that any start reached. Other isomers weren't searched for, and may lie lower. The check that follows covers only the members that are marked as within it. On 16 measured thresholds of dissociative ionisation (of halomethanes, three hydrides and three carbonyls), ωB97M-V is off by a mean of 0.25 eV (2.1%), which passes the limit of 3% that was set beforehand, as do its trends."], "members": [{"member": "e⁻ + SnHCl2 → SnHCl⁺ (rearranged) + Cl + 2 e⁻ (X = H)", "note": "SnHCl⁺ has 1 stretched or broken Sn–H bond (3.25 Å) and 1 new Cl–H contact at a bonding distance (1.29 Å). So this value isn't comparable with an intact ion's.", "ωB97M-V": 10.94, "PBE0-D3(BJ)": 11.02, "r²SCAN-D4": 11.25, "B2GP-PLYP-D3(BJ)": 10.85, "CCSD(T)": 10.93}, {"member": "e⁻ + SnMeCl2 → SnMeCl⁺ + Cl + 2 e⁻ (X = Me)", "ωB97M-V": 11.06, "PBE0-D3(BJ)": 11.02, "r²SCAN-D4": 11.09, "B2GP-PLYP-D3(BJ)": 10.96, "CCSD(T)": 11.05}, {"member": "e⁻ + SnEtCl2 → SnEtCl⁺ + Cl + 2 e⁻ (X = Et)", "ωB97M-V": 10.75, "PBE0-D3(BJ)": 10.69, "r²SCAN-D4": 10.73, "B2GP-PLYP-D3(BJ)": 10.64, "CCSD(T)": 10.75}, {"member": "e⁻ + Sn(nBu)Cl2 → Sn(nBu)Cl⁺ + Cl + 2 e⁻ (X = nBu, butyl)", "ωB97M-V": 10.5, "PBE0-D3(BJ)": 10.41, "r²SCAN-D4": 10.45, "B2GP-PLYP-D3(BJ)": 10.4, "CCSD(T)": 10.52}, {"member": "e⁻ + SnFCl2 → SnFCl⁺ + Cl + 2 e⁻ (X = F)", "ωB97M-V": 12.14, "PBE0-D3(BJ)": 12.12, "r²SCAN-D4": 12.19, "B2GP-PLYP-D3(BJ)": 12.08, "CCSD(T)": 12.14}, {"member": "e⁻ + SnCl3 → SnCl2⁺ + Cl + 2 e⁻ (X = Cl)", "ωB97M-V": 11.79, "PBE0-D3(BJ)": 11.76, "r²SCAN-D4": 11.83, "B2GP-PLYP-D3(BJ)": 11.71, "CCSD(T)": 11.77}, {"member": "e⁻ + SnCl2Br → SnClBr⁺ + Cl + 2 e⁻ (X = Br)", "ωB97M-V": 11.6, "PBE0-D3(BJ)": 11.56, "r²SCAN-D4": 11.64, "B2GP-PLYP-D3(BJ)": 11.51, "CCSD(T)": 11.57}, {"member": "e⁻ + SnCl2I → SnClI⁺ + Cl + 2 e⁻ (X = I)", "ωB97M-V": 11.18, "PBE0-D3(BJ)": 11.18, "r²SCAN-D4": 11.28, "B2GP-PLYP-D3(BJ)": 11.07, "CCSD(T)": 11.17}, {"member": "e⁻ + SnCl2(NH2) → SnCl(NH2)⁺ + Cl + 2 e⁻ (X = NH2, amido)", "ωB97M-V": 10.96, "PBE0-D3(BJ)": 10.97, "r²SCAN-D4": 11.07, "B2GP-PLYP-D3(BJ)": 10.84, "CCSD(T)": 10.95}, {"member": "e⁻ + SnCl2(NMe2) → SnCl(NMe2)⁺ + Cl + 2 e⁻ (X = NMe2, dimethylamido)", "note": "SnCl(NMe2)⁺ keeps 1 imaginary mode, of up to 70i cm⁻¹, which pushing the atoms that way didn't remove.", "ωB97M-V": 10.07, "PBE0-D3(BJ)": 10.05, "r²SCAN-D4": 10.17, "B2GP-PLYP-D3(BJ)": 10.0, "CCSD(T)": 10.07}, {"member": "e⁻ + SnCl2(NEtMe) → SnCl(NEtMe)⁺ + Cl + 2 e⁻ (X = NEtMe, ethylmethylamido)", "ωB97M-V": 10.01, "PBE0-D3(BJ)": 9.96, "r²SCAN-D4": 10.07, "B2GP-PLYP-D3(BJ)": 9.94, "CCSD(T)": 10.02}, {"member": "e⁻ + SnCl2(NEt2) → SnCl(NEt2)⁺ + Cl + 2 e⁻ (X = NEt2, diethylamido)", "ωB97M-V": 9.88, "PBE0-D3(BJ)": 9.83, "r²SCAN-D4": 9.93, "B2GP-PLYP-D3(BJ)": 9.81}, {"member": "e⁻ + SnCl2(OH) → SnCl(OH)⁺ + Cl + 2 e⁻ (X = OH, hydroxo)", "ωB97M-V": 11.54, "PBE0-D3(BJ)": 11.51, "r²SCAN-D4": 11.57, "B2GP-PLYP-D3(BJ)": 11.47, "CCSD(T)": 11.54}, {"member": "e⁻ + SnCl2(OMe) → SnCl(OMe)⁺ + Cl + 2 e⁻ (X = OMe, methoxo)", "ωB97M-V": 11.08, "PBE0-D3(BJ)": 11.05, "r²SCAN-D4": 11.17, "B2GP-PLYP-D3(BJ)": 11.09, "CCSD(T)": 11.2}, {"member": "e⁻ + SnCl2(OEt) → SnCl(OEt)⁺ + Cl + 2 e⁻ (X = OEt, ethoxo)", "ωB97M-V": 10.98, "PBE0-D3(BJ)": 10.93, "r²SCAN-D4": 11.03, "B2GP-PLYP-D3(BJ)": 11.0, "CCSD(T)": 11.1}, {"member": "e⁻ + SnCl2(OiPr) → SnCl(OiPr)⁺ + Cl + 2 e⁻ (X = OiPr, isopropoxo)", "ωB97M-V": 10.88, "PBE0-D3(BJ)": 10.81, "r²SCAN-D4": 10.89, "B2GP-PLYP-D3(BJ)": 10.9, "CCSD(T)": 11.0}, {"member": "e⁻ + SnCl2(OtBu) → SnCl(OtBu)⁺ + Cl + 2 e⁻ (X = OtBu, tert-butoxo)", "ωB97M-V": 10.8, "PBE0-D3(BJ)": 10.71, "r²SCAN-D4": 10.78, "B2GP-PLYP-D3(BJ)": 10.8}], "agreement": {"margin": 0.05, "all methods": {"on_each_member's_sign": {"agree": 17, "disagree": 0}, "on_each_pair's_order": {"agree": 118, "disagree": 5, "too_close_to_tell": 13}}, "PBE0-D3(BJ) against ωB97M-V": {"on_each_member's_sign": {"agree": 17, "disagree": 0}, "on_each_pair's_order": {"agree": 127, "disagree": 0, "too_close_to_tell": 9}, "mean_difference": -0.0341, "mean_absolute_difference_as_percent_of_the_mean_size": 0.4, "mean_absolute_difference_in_changes_between_members_as_percent_of_their_mean_size": 6.1}, "r²SCAN-D4 against ωB97M-V": {"on_each_member's_sign": {"agree": 17, "disagree": 0}, "on_each_pair's_order": {"agree": 127, "disagree": 2, "too_close_to_tell": 7}, "mean_difference": 0.0576, "mean_absolute_difference_as_percent_of_the_mean_size": 0.6, "mean_absolute_difference_in_changes_between_members_as_percent_of_their_mean_size": 11.1}, "B2GP-PLYP-D3(BJ) against ωB97M-V": {"on_each_member's_sign": {"agree": 17, "disagree": 0}, "on_each_pair's_order": {"agree": 124, "disagree": 1, "too_close_to_tell": 11}, "mean_difference": -0.0641, "mean_absolute_difference_as_percent_of_the_mean_size": 0.6, "mean_absolute_difference_in_changes_between_members_as_percent_of_their_mean_size": 7.4}, "CCSD(T) against ωB97M-V": {"on_each_member's_sign": {"agree": 15, "disagree": 0}, "on_each_pair's_order": {"agree": 94, "disagree": 1, "too_close_to_tell": 10}, "mean_difference": 0.02, "mean_absolute_difference_as_percent_of_the_mean_size": 0.3, "mean_absolute_difference_in_changes_between_members_as_percent_of_their_mean_size": 7.8}}}, {"quantity": "the threshold at 0 K of dissociative attachment, with the electron on what remains, in eV", "methods_and_checks": ["A threshold is the least energy that an electron has to bring for the parts at rest, with no barrier or resonance calculated, and a negative one means that the step gives out energy. Single points in PySCF, in a triple-zeta basis with diffuse functions (quadruple zeta for CCSD(T)), on ωB97X-D3(BJ) structures, with a shared spin–orbit shift and, unless the value is vertical, zero-point energy. A member may never have been made. Each ion has the lowest form that any start reached. Other isomers weren't searched for, and may lie lower. Thresholds of attachment aren't checked against measurements."], "members": [{"member": "e⁻ + SnHCl2 → SnHCl⁻ + Cl (X = H)", "ωB97M-V": 1.05, "PBE0-D3(BJ)": 1.07, "r²SCAN-D4": 1.12, "B2GP-PLYP-D3(BJ)": 1.0, "CCSD(T)": 0.97}, {"member": "e⁻ + SnMeCl2 → SnMeCl⁻ + Cl (X = Me)", "ωB97M-V": 1.34, "PBE0-D3(BJ)": 1.38, "r²SCAN-D4": 1.43, "B2GP-PLYP-D3(BJ)": 1.29, "CCSD(T)": 1.25}, {"member": "e⁻ + SnEtCl2 → SnEtCl⁻ + Cl (X = Et)", "ωB97M-V": 1.39, "PBE0-D3(BJ)": 1.44, "r²SCAN-D4": 1.49, "B2GP-PLYP-D3(BJ)": 1.35, "CCSD(T)": 1.3}, {"member": "e⁻ + Sn(nBu)Cl2 → Sn(nBu)Cl⁻ + Cl (X = nBu, butyl)", "ωB97M-V": 1.36, "PBE0-D3(BJ)": 1.4, "r²SCAN-D4": 1.43, "B2GP-PLYP-D3(BJ)": 1.31, "CCSD(T)": 1.25}, {"member": "e⁻ + SnFCl2 → SnFCl⁻ + Cl (X = F)", "ωB97M-V": 0.37, "PBE0-D3(BJ)": 0.41, "r²SCAN-D4": 0.49, "B2GP-PLYP-D3(BJ)": 0.3, "CCSD(T)": 0.31}, {"member": "e⁻ + SnCl3 → SnCl2⁻ + Cl (X = Cl)", "ωB97M-V": 0.25, "PBE0-D3(BJ)": 0.3, "r²SCAN-D4": 0.36, "B2GP-PLYP-D3(BJ)": 0.18, "CCSD(T)": 0.19}, {"member": "e⁻ + SnCl2Br → SnClBr⁻ + Cl (X = Br)", "ωB97M-V": 0.24, "PBE0-D3(BJ)": 0.29, "r²SCAN-D4": 0.35, "B2GP-PLYP-D3(BJ)": 0.17, "CCSD(T)": 0.17}, {"member": "e⁻ + SnCl2I → SnClI⁻ + Cl (X = I)", "ωB97M-V": 0.23, "PBE0-D3(BJ)": 0.28, "r²SCAN-D4": 0.34, "B2GP-PLYP-D3(BJ)": 0.18, "CCSD(T)": 0.17}, {"member": "e⁻ + SnCl2(NH2) → SnCl(NH2)⁻ + Cl (X = NH2, amido)", "ωB97M-V": 1.08, "PBE0-D3(BJ)": 1.15, "r²SCAN-D4": 1.23, "B2GP-PLYP-D3(BJ)": 1.03, "CCSD(T)": 1.01}, {"member": "e⁻ + SnCl2(NMe2) → SnCl(NMe2)⁻ + Cl (X = NMe2, dimethylamido)", "ωB97M-V": 1.34, "PBE0-D3(BJ)": 1.42, "r²SCAN-D4": 1.54, "B2GP-PLYP-D3(BJ)": 1.31, "CCSD(T)": 1.23}, {"member": "e⁻ + SnCl2(NEtMe) → SnCl(NEtMe)⁻ + Cl (X = NEtMe, ethylmethylamido)", "ωB97M-V": 1.37, "PBE0-D3(BJ)": 1.44, "r²SCAN-D4": 1.54, "B2GP-PLYP-D3(BJ)": 1.33, "CCSD(T)": 1.26}, {"member": "e⁻ + SnCl2(NEt2) → SnCl(NEt2)⁻ + Cl (X = NEt2, diethylamido)", "ωB97M-V": 1.37, "PBE0-D3(BJ)": 1.44, "r²SCAN-D4": 1.54, "B2GP-PLYP-D3(BJ)": 1.33}, {"member": "e⁻ + SnCl2(OH) → SnCl(OH)⁻ + Cl (X = OH, hydroxo)", "ωB97M-V": 0.71, "PBE0-D3(BJ)": 0.76, "r²SCAN-D4": 0.83, "B2GP-PLYP-D3(BJ)": 0.65, "CCSD(T)": 0.65}, {"member": "e⁻ + SnCl2(OMe) → SnCl(OMe)⁻ + Cl (X = OMe, methoxo)", "ωB97M-V": 0.71, "PBE0-D3(BJ)": 0.76, "r²SCAN-D4": 0.84, "B2GP-PLYP-D3(BJ)": 0.65, "CCSD(T)": 0.64}, {"member": "e⁻ + SnCl2(OEt) → SnCl(OEt)⁻ + Cl (X = OEt, ethoxo)", "ωB97M-V": 0.73, "PBE0-D3(BJ)": 0.79, "r²SCAN-D4": 0.87, "B2GP-PLYP-D3(BJ)": 0.68, "CCSD(T)": 0.67}, {"member": "e⁻ + SnCl2(OiPr) → SnCl(OiPr)⁻ + Cl (X = OiPr, isopropoxo)", "ωB97M-V": 0.7, "PBE0-D3(BJ)": 0.76, "r²SCAN-D4": 0.83, "B2GP-PLYP-D3(BJ)": 0.65, "CCSD(T)": 0.63}, {"member": "e⁻ + SnCl2(OtBu) → SnCl(OtBu)⁻ + Cl (X = OtBu, tert-butoxo)", "ωB97M-V": 0.74, "PBE0-D3(BJ)": 0.8, "r²SCAN-D4": 0.87, "B2GP-PLYP-D3(BJ)": 0.69}], "agreement": {"margin": 0.05, "all methods": {"on_each_member's_sign": {"agree": 17, "disagree": 0}, "on_each_pair's_order": {"agree": 107, "disagree": 0, "too_close_to_tell": 29}}, "PBE0-D3(BJ) against ωB97M-V": {"on_each_member's_sign": {"agree": 17, "disagree": 0}, "on_each_pair's_order": {"agree": 107, "disagree": 0, "too_close_to_tell": 29}, "mean_difference": 0.0535, "mean_absolute_difference_as_percent_of_the_mean_size": 6.1, "mean_absolute_difference_in_changes_between_members_as_percent_of_their_mean_size": 3.2}, "r²SCAN-D4 against ωB97M-V": {"on_each_member's_sign": {"agree": 17, "disagree": 0}, "on_each_pair's_order": {"agree": 107, "disagree": 0, "too_close_to_tell": 29}, "mean_difference": 0.125, "mean_absolute_difference_as_percent_of_the_mean_size": 14.2, "mean_absolute_difference_in_changes_between_members_as_percent_of_their_mean_size": 7.9}, "B2GP-PLYP-D3(BJ) against ωB97M-V": {"on_each_member's_sign": {"agree": 17, "disagree": 0}, "on_each_pair's_order": {"agree": 107, "disagree": 0, "too_close_to_tell": 29}, "mean_difference": -0.0518, "mean_absolute_difference_as_percent_of_the_mean_size": 5.9, "mean_absolute_difference_in_changes_between_members_as_percent_of_their_mean_size": 2.5}, "CCSD(T) against ωB97M-V": {"on_each_member's_sign": {"agree": 15, "disagree": 0}, "on_each_pair's_order": {"agree": 85, "disagree": 0, "too_close_to_tell": 20}, "mean_difference": -0.078, "mean_absolute_difference_as_percent_of_the_mean_size": 9.1, "mean_absolute_difference_in_changes_between_members_as_percent_of_their_mean_size": 4.1}}}]}